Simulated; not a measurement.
{"formula": "Ga2Ti2O7", "space_group": "P2_1/c", "property": "Bader charges", "method": {"name": "r²SCAN, with Bader's analysis of the density", "program": "our DFT code", "known_error": "In our tests on over 100 crystals, our DFT code's and VASP's mean charges of an element differed by 0.01 e in the median, and by about 0.3 e at most, in perchlorates, where our DFT code's match a calculation with all the electrons."}, "notes": ["Sites are numbered by element in the order of the structure's list, and are given only where an element's atoms differ by 0.05 e or more.", "A Bader charge is not an oxidation state: in a salt it's usually smaller, and in an alloy it also counts how the atoms share the space.", "Our own script averages the atoms' charges, and gives any maximum of the density on a bond between two like atoms of a non-metal or metalloid to those atoms.", "The remaining notes are on the crystal's structure and ground state.", "In a wide-gap oxide of Ti, V, Nb, Ta, Mo or W, the gap in r²SCAN is typically 0 to 15% below the measured edge of absorption, by our tests."], "values": {"mean_charges_e": {"Ga": 2.01, "Ti": 2.29, "O": -1.23}, "charges_of_unlike_sites_e": {"O1": -1.13, "O2": -1.28, "O3": -1.16, "O4": -1.29}, "mean_basin_volumes_Å3": {"Ga": 8.1, "Ti": 8.0, "O": 15.1}}, "structure": {"cell": {"a": 5.208, "b": 9.813, "c": 5.453, "beta": 98.59}, "sites": [["Ga", "4e", 0.3328, 0.187, 0.6557], ["Ti", "4e", 0.1673, 0.6167, 0.3273], ["O", "2a", 0, 0, 0], ["O", "4e", 0.0962, 0.2239, 0.3457], ["O", "4e", 0.3093, 0.001, 0.647], ["O", "4e", 0.431, 0.7172, 0.5244]], "relaxed_in": "r²SCAN", "starting_structure": "a calculated one from the Alexandria database"}, "ground_state": {"method": "r²SCAN", "program": "our DFT code", "energy_above_hull_meV_per_atom": 97, "magnetic_order": "none"}, "run_times": {"this_property": ["Our DFT code, r²SCAN single point with Bader charges (22 atoms, 144 k-points): 13 s on 16 vCPUs (AMD EPYC)."]}}